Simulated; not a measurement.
{"formula": "KPrTe2", "space_group": "R-3m", "property": "orbital make-up of the electronic states", "method": {"name": "r²SCAN+rVV10, with Löwdin's projections of the states", "program": "our DFT code", "known_error": "In our tests on 61 crystals, our DFT code and VASP agreed within 0.05 eV on a centre and 1 point on a share nine times in ten, but another choice of orbitals often changes a share by 10 to 60% of itself, and typically moves a centre by 0.1 eV, or by 0.3 for an early metal's d and 0.7 for a metal's p."}, "notes": ["Our DFT code projects the states on free atoms' orbitals, made orthogonal by Löwdin's method, and our own script averages over energy, so counts and shares are approximate.", "A shell's centre is the mean energy of the middle 80% of its filled states, over all its element's atoms, and its marks are the means around their 10% and 90% points. Its count includes its share of the bonds, so a formally empty shell has one too.", "Energies are from the valence-band top, and states are counted down to −17 eV. A shell may have gaps between its marks, so its centre is a mean and needn't be a level. Weight in a distant band can pull a mark far out, and the centre too.", "The shares of the highest filled and the lowest empty state are means over any states that are degenerate with them. Those within 0.3 eV can differ, since a flatter band nearby can outweigh that state.", "The rest of the states lies in shells that aren't named, such as most elements' outer s, or in no orbital, as between the atoms. Most metals' empty p shells aren't projected on, so their neighbours' counts and shares take in part of that weight.", "The d shell of Pr is wide enough to take in part of the neighbours' states, so its weight in the filled states can be too high.", "These states are calculated without spin–orbit coupling, which would split Te 5p.", "The remaining notes are on the crystal's structure and ground state.", "Pr is calculated as trivalent, with its 4f electrons held in the core, so their moment and levels are left out. Its PAW file is pslibrary's, regenerated with an added f projector that was set by agreement with VASP.", "The gap in r²SCAN+rVV10 is typically 20 to 30% too narrow, by our tests.", "With spin–orbit coupling a gap in r²SCAN+rVV10 is usually too narrow, so it needn't be nearer the real one than the gap without.", "The ground state's values with spin–orbit coupling are our DFT code's without it, plus the changes that VASP finds in r²SCAN, since our DFT code can't add it with our PAW files that hold 4f electrons in the core."], "caution": "The crystal's structure or ground state is in some doubt; see the notes after the results.", "structure": {"cell": {"a": 4.615, "c": 24.342}, "sites": [["K", "3a", 0, 0, 0], ["Pr", "3b", 0, 0, 0.5], ["Te", "6c", 0, 0, 0.2401]], "relaxed_in": "r²SCAN+rVV10", "starting_structure": "a measured one from the Crystallography Open Database"}, "values": {"filled_shells": {"K 3p": {"electrons_per_atom": 6.0, "centre_eV": -13.58, "lower_mark_eV": -13.6, "upper_mark_eV": -13.5}, "Pr 5d": {"electrons_per_atom": 1.9, "centre_eV": null, "lower_mark_eV": null, "upper_mark_eV": -1.1}, "Te 5s": {"electrons_per_atom": 1.7, "centre_eV": -9.9, "lower_mark_eV": -10.2, "upper_mark_eV": -9.8}, "Te 5p": {"electrons_per_atom": 4.8, "centre_eV": -1.48, "lower_mark_eV": -2.4, "upper_mark_eV": -0.6}}, "shares_within_0.3_eV_of_the_valence_band_top_percent": {"Te 5p": 95, "Pr 5d": 4, "the rest": 2}, "shares_within_0.3_eV_of_the_conduction_band_bottom_percent": {"Pr 5d": 79, "Te 5p": 9, "the rest": 12}, "shares_of_the_highest_filled_state_percent": {"Te 5p": 99, "the rest": 1}, "shares_of_the_lowest_empty_state_percent": {"Pr 5d": 81, "Te 5p": 7, "the rest": 13}}, "ground_state": {"method": "r²SCAN+rVV10", "program": "our DFT code", "energy_above_hull_meV_per_atom": 0, "magnetic_order_without_4f_moments": "none"}, "notes_on_the_results": {"notes": ["Part of Pr 5d lies far down, among the s bands, which pull its lower mark down to −7.7 eV, and can pull its centre too, which comes out at −2.12 eV, so neither is given as a value.", "The highest energy at which K 3p holds most of the states is −13.52 eV, and the next band begins 3.00 eV above that.", "The remaining notes are on the crystal's structure and ground state.", "Learned potentials relaxed some other structures of this formula and put them higher, and DFT didn't calculate them, so one may still be lower.", "The ground state's band edges weren't searched for again with spin–orbit coupling, so its gap with that may be too wide."]}, "run_times": {"this_property": ["Our DFT code, r²SCAN+rVV10 single point with density of states (4 atoms, 7×7×7 k-mesh, 14×14×14 k-mesh for the density of states): 11 s on 16 vCPUs (AMD EPYC)."]}}